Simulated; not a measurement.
{"title": "On fluorinated rutile SnO₂(110), with 9.3 F per nm², one Sn atom takes 3 Br in exchange for the surface's halide", "sort": "ligand exchange", "process": "A model of a step in thermal atomic layer etching. Materials and reagents are varied systematically, so this pair needn't be a known or workable etch.", "surface": "fluorinated rutile SnO₂(110), with 9.3 F per nm². The reacting atom is one of the top Sn atoms, chosen for its bonds to F. It starts with 5 O and 1 F as neighbours, of which 1 F is terminal.", "notation": "Each energy is that of its equation's right side less the left, so it's negative where energy is released. What isn't in square brackets is a gas.", "series": [{"series": "On fluorides and fluorinated surfaces, a metal atom takes 3 Br in exchange for the surface's halide", "what_changes": "the surface", "here": "fluorinated rutile SnO₂(110), with 9.3 F per nm²"}, {"series": "On fluorinated rutile SnO₂(110), with 9.3 F per nm², one Sn atom takes 3 of an anionic ligand in exchange for the surface's halide", "what_changes": "the ligand", "here": "Br"}, {"series": "On fluorinated rutile SnO₂(110), with 9.3 F per nm², one Sn atom takes one Br after another", "what_changes": "their number", "here": 3}], "method": {"slab": "The slab was cut from the bulk crystal, with 4 trilayers, of which the lowest 2 are held. Some of the top layer's O were each exchanged for two F, at places that were sought with the learned potential PET-MAD and ranked in r²SCAN+rVV10. Its back has the same ending, which is held too. For this record DFT relaxed all but the 78 held atoms of the slab's 156 (Sn₄₈O₈₄F₂₄), in a periodic cell of 11.71 by 11.71 Å at 70° (1.29 nm²) that is 35 Å high.", "dft": "Plane-wave PAW DFT in our DFT code, with a cutoff of 570 eV (around which the plane waves fade out), the Γ point alone, Gaussian smearing of 0.02 eV and a dipole correction. Each gas is one molecule in a box, at the same cutoff. Structures were converged on r²SCAN+rVV10's own forces, to 0.03 eV/Å unless a doubt says otherwise, by our optimiser, in which a learned potential only chooses the next point. Each energy is then a single point with a search for lower electronic states, magnetic ones included. The values in HSE06-D3(BJ), rev-vdW-DF2, RPBE and ωB97M-V are such single points on r²SCAN+rVV10's structures, and not those methods' own minima or saddles. RPBE has no dispersion term, so can put a state that dispersion binds, as it does a large adsorbed molecule, far too high.", "search": "Each changed surface was searched with the potential PET-MAD-S 1.6, learned from r²SCAN without spin, with D3(BJ) added, in 768 relaxations from random starts, short hot dynamics, ligands placed anew and hops of anions. Only forms in which every ligand is whole and bonded to the reacting atom, and no other metal atom has moved by over 1.6 Å, were counted. Those counts include a deeper search, from new starts and with more moves of anions, for the surface without its Sn atom and 4 F. The vacancy was also searched without the limit on moves, which gained 0.1 eV at most. Molecules' shapes and spins were searched with the learned potential OrbMol-v2. DFT relaxed the lowest one or few of each, and its own lowest is given. A lower form may exist."}, "known_errors": ["This sort missed our check against the temperatures at which chlorosilanes and TiCl₄ begin to etch fluoride powders, which tests only an order. Over 17 cases, the energy of an atom's whole removal from one flat face in r²SCAN+rVV10 put 28 of 38 like pairs (74%) in the measured order, where the mark was 75% and chance gives 50%. Those cases rest on seven slabs, and no other ligand or sort of surface was tested.", "A search with twice the effort and another seed led DFT to a form of one of the changed surfaces over 0.1 eV lower in 11 of 46 repeated cases (by up to 1.33 eV). Those repeats were made without any deeper search. On halides, slabs with 1.5 to 2.1 times the atoms changed 12 cases' energies by 0.076 eV on average (2.1% of their mean size), and by at most 0.22. VASP, on the same structures and where it found the same total moments, changed 26 cases' energies by 0.035 eV on average (1.3% of their mean size), and by at most 0.18. A finer k-mesh changed 24 cases' energies by 0.007 eV on average (0.2% of their mean size), and by at most 0.08.", "With two or more ligands on the atom, one search alone can miss a far lower form. ", "Molecules and crystals passed our check of the changes between like cases, against measured or tabulated enthalpies, which include the vibrations that these energies lack. r²SCAN+rVV10's mean errors, with their shares of the enthalpies' mean size, were 0.17 eV (5%) for 19 sublimations of halides, 0.10 eV (9%) for 13 gaseous dimers and adducts, 0.31 eV (33%) for 9 gas reactions that each exchange two to four F for Cl (half of it from InF₃ alone) and 0.33 eV (35%) for 4 reactions that form gaseous acetylacetonates. In the first two groups its values mostly lie above the enthalpies. On r²SCAN+rVV10's structures the four shares were 4, 8, 50 and 52% in HSE06-D3(BJ); 11, 10, 39 and 46% in rev-vdW-DF2; 43, 42, 41 and 53% in RPBE; 4, 5, 35 and 24% in ωB97M-V.", "Energies are electronic ones, extrapolated to no smearing, with no zero-point, thermal or entropy terms and no spin–orbit coupling. They hold for this slab and coverage, and the slab's size wasn't varied for this case.", "These are differences between minima. No barrier was calculated, nor any decomposition of the ligands, and each gas is the one written molecule, though some would condense or form larger ones."], "doubts": ["Binding on this face changes with the number of layers. On the bare slab, split water is bound about 0.1 eV (6%) more weakly than with five or six."], "values": [{"quantity": "energy for the atom to leave as its plain halide", "definition": "[the starting surface] → [the surface without its Sn atom and 4 F] + SnF₄", "eV": {"r²SCAN+rVV10": 5.96, "HSE06-D3(BJ)": 5.73, "rev-vdW-DF2": 4.69, "RPBE": 2.67, "ωB97M-V": 5.98}, "agreement": "The 4 methods with dispersion agree on the sign, and span 1.29 eV, or 22% of r²SCAN+rVV10's value. RPBE, without dispersion, has the same sign as r²SCAN+rVV10."}, {"quantity": "energy of the whole removal from this site", "definition": "[the starting surface] + 3 HBr → [the surface without its Sn atom and 4 F] + SnFBr₃ + 3 HF", "eV": {"r²SCAN+rVV10": 4.28, "HSE06-D3(BJ)": 3.74, "rev-vdW-DF2": 3.0, "RPBE": 1.06, "ωB97M-V": 4.25}, "agreement": "The 4 methods with dispersion agree on the sign, and span 1.28 eV, or 30% of r²SCAN+rVV10's value. RPBE, without dispersion, has the same sign as r²SCAN+rVV10."}, {"quantity": "energy of the whole removal from this site by that reagent", "definition": "[the starting surface] + 3 SiBr₄ → [the surface without its Sn atom and 4 F] + SnFBr₃ + 3 SiFBr₃", "eV": {"r²SCAN+rVV10": 2.63, "HSE06-D3(BJ)": 2.53, "rev-vdW-DF2": 1.56, "RPBE": -0.31, "ωB97M-V": 2.65}, "agreement": "The 4 methods with dispersion agree on the sign, and span 1.09 eV, or 41% of r²SCAN+rVV10's value. RPBE, without dispersion, has the opposite sign to r²SCAN+rVV10."}], "notes": ["In 144 relaxations, from the site as it was prepared, the potential found no minimum for the Sn atom with 2 Br on it, or for a state on the way to it. Most often a ligand broke up or bonded to another atom than a metal's. So the values that need it aren't given.", "In 144 relaxations, from the site as it was prepared, the potential found no minimum for the Sn atom with 3 Br on it, or for a state on the way to it. Most often a ligand broke up or bonded to another atom than a metal's. So the values that need it aren't given."], "states": {"about": "All of these are r²SCAN+rVV10's, unless a key names another method. An atom's number is its place in the cell, and a bonded neighbour is any atom within about 1.3 times the sum of the covalent radii. A slab's gap and edges are those of the whole thin slab at its k-points, surface states and underside included, so they aren't the material's own. Where a molecule has no bound empty level, its LUMO is a state of its box. The dipole is the whole cell's, and is positive where its positive end is on top. Numbers differ from state to state. Positions are those of the reacting atom, its ligands and their bonded neighbours, or of the atoms around a vacancy, with the vacuum along +z.", "each": [{"state": "the starting surface", "formula": "Sn₄₈O₈₄F₂₄", "bonded_neighbours_Å": {"Sn139": "F151 1.90, O109 2.09, O123 2.09, O131 2.09, O127 2.09, O121 2.09"}, "bonds_that_tie_it_to_the_surface_Å": {"Sn139": [2.09, 2.09, 2.09, 2.09, 2.09]}, "bader_charges_e": {"Sn139": 2.65}, "gap_eV": {"r²SCAN+rVV10": 2.17, "HSE06-D3(BJ)": 3.29}, "band_edges_from_the_vacuum_eV": {"r²SCAN+rVV10": {"highest_filled": -9.93, "lowest_empty": -7.76}, "HSE06-D3(BJ)": {"highest_filled": -10.93, "lowest_empty": -7.64}}, "dipole_e_Å": -0.01, "positions_Å": "O109 7.16 0.92 16.07; O121 9.24 0.74 18.04; O123 6.62 -1.09 18.04; O127 5.08 1.10 18.04; O131 7.70 2.94 18.04; Sn139 7.16 0.92 18.15; F151 7.16 0.92 20.05"}, {"state": "HBr", "formula": "HBr", "bonded_neighbours_Å": {"H1": "Br2 1.42"}, "bader_charges_e": {"H1": 0.13, "Br2": -0.13}}, {"state": "HF", "formula": "HF", "bonded_neighbours_Å": {"H1": "F2 0.92"}, "bader_charges_e": {"H1": 0.72, "F2": -0.72}}, {"state": "the surface without its Sn atom and 4 F", "formula": "Sn₄₇O₈₄F₂₀", "other_starts_relaxed_by_dft_lie_higher_by_eV": [0.21, 0.46], "bonded_neighbours_Å": {"O109": "Sn85 1.97, Sn90 1.98", "O121": "Sn135 1.94, Sn143 1.95", "O131": "Sn136 1.94, Sn143 1.95", "O123": "Sn139 1.95, Sn133 1.95", "O127": "Sn139 1.95, Sn134 1.95", "Sn139": "O123 1.95, O127 1.95, O110 2.01, O126 2.16, O129 2.16", "Sn143": "O131 1.95, O121 1.95, O111 2.01, O122 2.11, O132 2.11", "Sn133": "O123 1.95, O128 2.04, O117 2.05, O115 2.06, F144 2.09, F149 2.15"}, "gap_eV": {"r²SCAN+rVV10": 1.68, "HSE06-D3(BJ)": 2.74}, "dipole_e_Å": 1.01, "positions_Å": "O109 7.17 0.92 16.01; O121 9.44 0.78 18.42; O123 6.51 -1.29 18.44; O127 4.86 1.07 18.44; O131 7.81 3.11 18.42; Sn133 7.75 -2.73 18.02; Sn139 4.66 -0.83 18.03; Sn143 9.67 2.67 18.02"}, {"state": "SnFBr₃", "formula": "SnBr₃F", "bonded_neighbours_Å": {"Sn1": "F2 1.90, Br5 2.44, Br4 2.44, Br3 2.44"}, "bader_charges_e": {"Sn1": 1.99, "F2": -0.7, "Br3": -0.43, "Br4": -0.43, "Br5": -0.43}, "homo_lumo_gap_eV": {"r²SCAN+rVV10": 4.04, "HSE06-D3(BJ)": 4.88}, "positions_Å": "Sn1 7.98 8.07 7.83; F2 6.61 9.06 8.70; Br3 9.19 9.66 6.43; Br4 6.86 6.35 6.51; Br5 9.39 7.13 9.58"}, {"state": "SnF₄", "formula": "SnF₄", "bonded_neighbours_Å": {"Sn1": "F5 1.88, F4 1.88, F2 1.88, F3 1.88"}, "bader_charges_e": {"Sn1": 2.72, "F5": -0.68}}, {"state": "SiBr₄", "formula": "SiBr₄", "bonded_neighbours_Å": {"Si1": "Br4 2.19, Br3 2.19, Br5 2.19, Br2 2.19"}, "bader_charges_e": {"Si1": 2.72, "Br5": -0.68}}, {"state": "SiFBr₃", "formula": "SiBr₃F", "bonded_neighbours_Å": {"Si1": "F2 1.58, Br3 2.18, Br4 2.18, Br5 2.18"}, "bader_charges_e": {"Si1": 2.94, "F2": -0.86, "Br5": -0.69}}]}, "run_times": ["r²SCAN+rVV10 relaxation in our DFT code, with the learned potential PET-MAD choosing the steps, 6 runs (151 to 156 atoms): 72 to 251 s each on 16 vCPUs (AMD EPYC, Intel Xeon).", "r²SCAN+rVV10 single point in our DFT code, with a search for lower electronic states, 6 runs (151 to 156 atoms): 98 to 173 s each on 16 vCPUs (AMD EPYC).", "search for low forms with the learned potential PET-MAD and D3(BJ), 6 runs (151 to 156 atoms): 434 to 5,797 s each on 16 vCPUs (AMD EPYC, Intel Xeon).", "search for low forms with the learned potential PET-MAD and D3(BJ) (156 atoms): 2,001 s on 32 vCPUs (Intel Xeon).", "rev-vdW-DF2 single point in our DFT code, with a search for lower electronic states, 3 runs (151 to 156 atoms): 67 to 197 s each on 16 vCPUs (AMD EPYC, Intel Xeon).", "RPBE single point in our DFT code, with a search for lower electronic states, 3 runs (151 to 156 atoms): 55 to 121 s each on 16 vCPUs (AMD EPYC, Intel Xeon).", "HSE06-D3(BJ) single point in our DFT code, with a search for lower electronic states (156 atoms): 15 s on one H200.", "ωB97M-V single point in our DFT code, with a search for lower electronic states (156 atoms): 35 s on one H200.", "search for a molecule's low forms with the learned potential OrbMol-v2, 6 runs (2 to 5 atoms): 9 to 21 s each on 8 vCPUs (AMD EPYC, Intel Xeon).", "r²SCAN+rVV10 relaxation of a molecule in our DFT code, with the learned potential OrbMol-v2 choosing the steps, 6 runs (2 to 5 atoms): 12 to 32 s each on 16 vCPUs (AMD EPYC).", "r²SCAN+rVV10 single point of a molecule in our DFT code, with a search for lower electronic states, 6 runs (2 to 5 atoms): 32 to 47 s each on 8 vCPUs (AMD EPYC, AMD EPYC 9755).", "rev-vdW-DF2 single point of a molecule in our DFT code, with a search for lower electronic states, 6 runs (2 to 5 atoms): 18 to 35 s each on 8 vCPUs (AMD EPYC, AMD EPYC 9755).", "RPBE single point of a molecule in our DFT code, with a search for lower electronic states, 6 runs (2 to 5 atoms): 9 to 21 s each on 8 vCPUs (AMD EPYC, AMD EPYC 9755).", "HSE06-D3(BJ) single point of a molecule in our DFT code, with a search for lower electronic states, 2 runs (2 atoms): 19 to 21 s each on 8 vCPUs (AMD EPYC).", "ωB97M-V single point of a molecule in our DFT code, with a search for lower electronic states, 2 runs (2 atoms): 59 to 66 s each on 8 vCPUs (AMD EPYC).", "HSE06-D3(BJ) single point in our DFT code, with a search for lower electronic states, 2 runs (151 atoms): 732 to 964 s each on 16 vCPUs (AMD EPYC, Intel Xeon).", "ωB97M-V single point in our DFT code, with a search for lower electronic states, 2 runs (151 atoms): 1,204 to 1,850 s each on 16 vCPUs (AMD EPYC, Intel Xeon).", "HSE06-D3(BJ) single point of a molecule in our DFT code, with a search for lower electronic states (5 atoms): 9 s on one H100.", "ωB97M-V single point of a molecule in our DFT code, with a search for lower electronic states, 2 runs (5 atoms): 14 to 17 s each on one H100.", "HSE06-D3(BJ) single point of a molecule in our DFT code, with a search for lower electronic states, 3 runs (5 atoms): 10 to 11 s each on one H200.", "ωB97M-V single point of a molecule in our DFT code, with a search for lower electronic states, 2 runs (5 atoms): 13 to 17 s each on one H200."]}